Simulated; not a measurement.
{"formula": "Ca3Hf2ZrN6", "space_group": "C2/m", "property": "infrared spectrum", "method": {"name": "r²SCAN, from the harmonic vibrations at Γ and the Born charges", "program": "dft", "known_error": "In our tests of r²SCAN on 200 measured infrared and Raman lines of 41 crystals, half of the frequencies were within 1.6% and nine in ten within 7%, soft ones worst, but no intensity was compared with a measurement."}, "notes": ["By symmetry, the optical modes are 7Ag + 8Bg, seen in Raman spectra alone; and 7Au + 11Bu, seen in infrared spectra alone.", "Only a few kinds of bond are examined in naming a mode's motion, so it may also stretch others.", "The lines are at their harmonic, transverse frequencies. Stability away from Γ wasn't calculated. Intensities are areas, averaged over directions and for a mole of the formula as it's written. A relative one has the largest as 100, and is null where symmetry forbids the line. Brackets give the direction of the field that is absorbed. Only the main shares of the kinetic energy are given.", "The values leave out spin–orbit coupling."], "caution": "Some of these results are doubtful; see the notes after them.", "values": {"infrared_active_lines": 18, "strongest_line_cm-1": 248, "its_intensity_km_per_mol": 6645, "total_intensity_km_per_mol": 23885, "highest_polar_longitudinal_frequency_cm-1": 614, "lines": [{"frequency_cm-1": 114, "symmetry": "Bg", "relative_intensity": null, "raman_active": true, "kinetic_energy": "Hf 97%"}, {"frequency_cm-1": 128, "symmetry": "Bu (⊥ b)", "relative_intensity": 31, "raman_active": false, "kinetic_energy": "Ca 44%, Hf 27%, N 25%"}, {"frequency_cm-1": 128, "symmetry": "Au (∥ b)", "relative_intensity": 31, "raman_active": false, "kinetic_energy": "Ca 44%, Hf 27%, N 25%"}, {"frequency_cm-1": 137, "symmetry": "Bu (⊥ b)", "relative_intensity": 0, "raman_active": false, "kinetic_energy": "Zr 64%, Hf 28%"}, {"frequency_cm-1": 174, "symmetry": "Bg", "relative_intensity": null, "raman_active": true, "kinetic_energy": "Hf 91%"}, {"frequency_cm-1": 179, "symmetry": "Ag", "relative_intensity": null, "raman_active": true, "kinetic_energy": "Hf 96%"}, {"frequency_cm-1": 214, "symmetry": "Bu (⊥ b)", "relative_intensity": 3, "raman_active": false, "kinetic_energy": "Zr 51%, Ca 37%"}, {"frequency_cm-1": 226, "symmetry": "Au (∥ b)", "relative_intensity": 2, "raman_active": false, "kinetic_energy": "Zr 68%, Ca 17%"}, {"frequency_cm-1": 248, "symmetry": "Au (∥ b)", "relative_intensity": 100, "raman_active": false, "kinetic_energy": "N 62%, Ca 38%"}, {"frequency_cm-1": 248, "symmetry": "Bu (⊥ b)", "relative_intensity": 93, "raman_active": false, "kinetic_energy": "N 59%, Ca 39%"}, {"frequency_cm-1": 248, "symmetry": "Bg", "relative_intensity": null, "raman_active": true, "kinetic_energy": "Ca 95%"}, {"frequency_cm-1": 257, "symmetry": "Bu (⊥ b)", "relative_intensity": 7, "raman_active": false, "kinetic_energy": "Ca 75%, Zr 17%"}, {"frequency_cm-1": 285, "symmetry": "Ag", "relative_intensity": null, "raman_active": true, "kinetic_energy": "Ca 96%"}, {"frequency_cm-1": 286, "symmetry": "Bg", "relative_intensity": null, "raman_active": true, "kinetic_energy": "Ca 94%"}, {"frequency_cm-1": 290, "symmetry": "Au (∥ b)", "relative_intensity": 0, "raman_active": false, "kinetic_energy": "Ca 83%"}, {"frequency_cm-1": 292, "symmetry": "Bu (⊥ b)", "relative_intensity": 68, "raman_active": false, "kinetic_energy": "Ca 50%, N 48%"}, {"frequency_cm-1": 295, "symmetry": "Bu (⊥ b)", "relative_intensity": 4, "raman_active": false, "kinetic_energy": "Ca 81%"}, {"frequency_cm-1": 384, "symmetry": "Bu (⊥ b)", "relative_intensity": 20, "raman_active": false, "kinetic_energy": "N 37%, Ca 29%, Zr 18%"}, {"frequency_cm-1": 420, "symmetry": "Bu (⊥ b)", "relative_intensity": 0, "raman_active": false, "kinetic_energy": "N 99%", "motion": "stretches Hf–N"}, {"frequency_cm-1": 423, "symmetry": "Bg", "relative_intensity": null, "raman_active": true, "kinetic_energy": "N 99%"}, {"frequency_cm-1": 432, "symmetry": "Bu (⊥ b)", "relative_intensity": 0, "raman_active": false, "kinetic_energy": "N 99%"}, {"frequency_cm-1": 434, "symmetry": "Au (∥ b)", "relative_intensity": 0, "raman_active": false, "kinetic_energy": "N 100%", "motion": "stretches Hf–N"}, {"frequency_cm-1": 437, "symmetry": "Ag", "relative_intensity": null, "raman_active": true, "kinetic_energy": "N 100%", "motion": "stretches Zr–N"}, {"frequency_cm-1": 438, "symmetry": "Bg", "relative_intensity": null, "raman_active": true, "kinetic_energy": "N 99%", "motion": "stretches Hf–N"}, {"frequency_cm-1": 452, "symmetry": "Bg", "relative_intensity": null, "raman_active": true, "kinetic_energy": "N 100%", "motion": "stretches Hf–N"}, {"frequency_cm-1": 452, "symmetry": "Ag", "relative_intensity": null, "raman_active": true, "kinetic_energy": "N 100%", "motion": "stretches Hf–N"}, {"frequency_cm-1": 487, "symmetry": "Bu (⊥ b)", "relative_intensity": 0, "raman_active": false, "kinetic_energy": "N 99%"}, {"frequency_cm-1": 489, "symmetry": "Bg", "relative_intensity": null, "raman_active": true, "kinetic_energy": "N 99%", "motion": "stretches Hf–N"}, {"frequency_cm-1": 511, "symmetry": "Au (∥ b)", "relative_intensity": 0, "raman_active": false, "kinetic_energy": "N 99%"}, {"frequency_cm-1": 511, "symmetry": "Ag", "relative_intensity": null, "raman_active": true, "kinetic_energy": "N 100%", "motion": "stretches Hf–N"}, {"frequency_cm-1": 594, "symmetry": "Ag", "relative_intensity": null, "raman_active": true, "kinetic_energy": "N 100%", "motion": "stretches Zr–N"}, {"frequency_cm-1": 599, "symmetry": "Au (∥ b)", "relative_intensity": 0, "raman_active": false, "kinetic_energy": "N 100%", "motion": "stretches Hf–N"}, {"frequency_cm-1": 627, "symmetry": "Ag", "relative_intensity": null, "raman_active": true, "kinetic_energy": "N 100%", "motion": "stretches Hf–N"}]}, "structure": {"cell": {"a": 5.697, "b": 9.867, "c": 5.901, "beta": 108.77}, "sites": [["Ca", "2a", 0, 0, 0], ["Ca", "4g", 0, 0.3333, 0], ["Hf", "4h", 0, 0.1667, 0.5], ["Zr", "2d", 0, 0.5, 0.5], ["N", "4i", 0.2357, 0, 0.7136], ["N", "8j", 0.2389, 0.3322, 0.7136]], "relaxed_in": "r²SCAN", "starting_structure": "a calculated one from the Alexandria database"}, "ground_state": {"method": "r²SCAN", "program": "dft", "energy_above_hull_meV_per_atom": 1, "magnetic_order": "none"}, "notes_on_the_results": {"notes": ["The second strongest line, at 248 cm⁻¹, is 93% as strong as the strongest, so a small error could make them change places.", "The Born charges, as means over directions and each element's atoms, are 2.67 for Ca, 5.24 for Hf, 5.51 for Zr and −4.00 for N. A line's dipole needn't follow from the mean Born charges, since their principal values run from 2.25 to 3.49 for Ca, from 3.33 to 6.20 for Hf and from 3.56 to 6.48 for Zr.", "The remaining notes are on the crystal's structure and ground state.", "At its size, the gap in r²SCAN is typically 20 to 40% too narrow, by our tests, and can be under half the real one."]}, "run_times": {"this_property": ["r²SCAN DFPT Γ-point phonons, permittivity and Born charges with their ground state (12 atoms, 100 k-points, further k-points of its own for the field's response): 3.0 min on 16 vCPUs (Intel Xeon)."]}}